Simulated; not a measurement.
{"formula": "CdZn2S3", "space_group": "Cc", "property": "point defect", "of": {"defect": "Cd on Zn's site", "site": ["Zn", "4a", 0.0017, 0.2547, 0.5038]}, "method": {"name": "r²SCAN supercell at one k-point, searched from several starting structures in PBEsol, corrected for its size, and set against HSE06's band edges", "program": "VASP 6.6.1, with our DFT code for the band edges and the permittivity, and pydefect 0.10.1 for the correction", "known_error": "This sort of defect wasn't checked systematically, but donors' levels deeper than 0.1 eV were 0.4 eV from measured ones on average, and anion vacancies' 0.6 eV; formation energies were 0.5 eV off for Schottky and Frenkel pairs, nearly all in halides, and a like calculation of neutral oxygen vacancies was 0.8 eV off."}, "notes": ["An electron that might trap itself beside it wasn't sought. Only the nearest neighbours are listed, so longer bonds may be left out. HSE06 often makes so wide a gap too narrow, by a few tenths of an eV or, in the widest, by over 2 eV, so levels may lie further from one edge or both than is given, and one just inside the true gap may be missed. The edges' error also passes into the formation energies of charged states, and of those with a shallow or localised carrier.", "The remaining notes are on the crystal's structure and ground state.", "The gap in r²SCAN is typically 20 to 30% too narrow, by our tests."], "caution": "Some of these results are doubtful; see the notes after them.", "values": {"host_band_gap_eV": 2.82, "stable_charges": [0], "transition_levels": [], "formation_energy_with_fermi_level_at_valence_band_top_eV": {"0": 0.11}, "formation_energy_with_fermi_level_in_mid_gap_eV": 0.11, "growth_for_these_energies": {"favours_the_defect": "most", "chemical_potentials_from_elements_at_0_K_eV": {"Cd": 0.0, "Zn": -0.34}, "in_equilibrium_with": ["the phases into which the crystal would decompose, in its place", "solid CdS from the Materials Project", "solid ZnS from the Materials Project"]}}, "structure": {"cell": {"a": 6.787, "b": 11.804, "c": 6.76, "beta": 109.08}, "sites": [["Cd", "4a", 0, 0.0869, 0], ["Zn", "4a", 0.0004, 0.417, 0.0028], ["Zn", "4a", 0.0017, 0.2547, 0.5038], ["S", "4a", 0.1053, 0.4185, 0.3696], ["S", "4a", 0.1357, 0.2625, 0.8717], ["S", "4a", 0.1386, 0.0947, 0.3946]], "relaxed_in": "r²SCAN", "starting_structure": "a calculated one from the Alexandria database"}, "ground_state": {"method": "r²SCAN", "program": "our DFT code", "energy_above_hull_meV_per_atom": 10, "magnetic_order": "none"}, "notes_on_the_results": {"notes": ["Charges from +2 to −2 were calculated, in a supercell of 48 atoms whose images lie 10.3 Å apart. There, at one mean-value k-point, away from Γ, VASP relaxed 16 defect structures with PBEsol, and then, with r²SCAN, the best at each charge that the defect held. A relaxation stops, often at its first step in the second functional, once it is predicted to gain under 4 meV more in the first or 8 meV in the second, and that gain is counted. One that runs out of steps may have up to 50 meV left. The size correction (after Kumagai and Oba) uses a static permittivity of 8.8 to 8.9 by axis. Of two sites it is on the one that is lowest at a charge of 0, by 0.03 eV in PBEsol. Its other charges were started only there, and on another site its levels may differ.", "Aligned by the mean electrostatic potential, HSE06's valence-band top lies 0.44 eV below r²SCAN's, and its conduction-band bottom 0.20 eV above r²SCAN's, whose gap is 2.19 eV with the supercell's settings. Unless it is said below, a deep level stays put while those edges move, so its depth changes by that edge's shift.", "The defect is neutral at every Fermi level, with no level in the gap.", "At a charge of 0, it has 4 S at 2.49 to 2.52 Å, where Zn had 4 S at 2.33 to 2.36 Å.", "These energies put the crystal 10 meV per atom above its competing phases of other formulas, which is within the functional's error, so it is taken as level with them, which narrows the chemical potentials' range or fixes them.", "With the Fermi level at the valence-band top, the formation energy is 1.20 eV at a charge of +2. By these runs that charge is never stable, and in a larger cell the defect may not keep it."]}, "run_times": {"this_property": ["Our DFT code, r²SCAN single point (12 atoms, 36 k-points): 7 s on 4 vCPUs (AMD EPYC 9R45).", "Our DFT code, HSE06 single point (12 atoms, 36 k-points): 59 s on 16 vCPUs (AMD EPYC).", "Our DFT code, r²SCAN single point with band energies (12 atoms, 80 k-points, bands at 4 k-points): 21 s on 4 vCPUs (AMD EPYC).", "Our DFT code, r²SCAN DFPT Γ-point phonons, permittivity and Born charges with their ground state (12 atoms, 4×4×4 k-mesh, further k-points of its own for the field's response): 87 s on 16 vCPUs (AMD EPYC).", "pydefect, finite-size charge corrections, 13 runs: 2 to 3 s each on 4 vCPUs (AMD EPYC), summing to 27 s.", "Its runs, timed or not, include those on the perfect crystal, and any on an element, but not those behind its hull of competing phases."]}}